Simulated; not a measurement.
{"formula": "(UO2)2(C2O4)(OH)2·2H2O", "space_group": "P-1", "property": "spin–orbit splittings at the band edges", "method": {"name": "r²SCAN with spin–orbit coupling", "program": "dft", "known_error": "In our tests on 11 semiconductors with no atom heavier than tellurium, r²SCAN's split-off energies were typically 5% under the measured ones (in Carrier and Wei, arXiv:cond-mat/0403409), while its gaps are usually too narrow, and its spin splittings have had only one test against measurement (Sakano et al., arXiv:1205.3005)."}, "notes": ["The bands, and so the gap, were made self-consistent with spin–orbit coupling, with no atom moved.", "The crystal has an inversion, which with time reversal keeps every level twofold, so no band's spins are split.", "Coordinates of k are in the reciprocal axes of the conventional cell.", "The remaining notes are on the crystal's structure and ground state.", "Where empty 5f levels set the gap, that in r²SCAN+rVV10 can be far narrower than a hybrid functional's, and we haven't tested it against measurement.", "With spin–orbit coupling a gap in r²SCAN+rVV10 is usually too narrow, so it needn't be nearer the real one than the gap without."], "structure": {"cell": {"a": 5.465, "b": 6.027, "c": 7.703, "alpha": 85.43, "beta": 90.59, "gamma": 83.55}, "sites": [["U", "2i", 0.1363, 0.1539, 0.297], ["H", "2i", 0.0304, 0.647, 0.3149], ["H", "2i", 0.1453, 0.3984, 0.8478], ["H", "2i", 0.2955, 0.7498, 0.4993], ["C", "2i", 0.476, 0.1156, 0.9511], ["O", "2i", 0.0221, 0.467, 0.7601], ["O", "2i", 0.1151, 0.9165, 0.8276], ["O", "2i", 0.1251, 0.8038, 0.4651], ["O", "2i", 0.3282, 0.2576, 0.0205], ["O", "2i", 0.3797, 0.2402, 0.4232], ["O", "2i", 0.4165, 0.854, 0.189]], "relaxed_in": "r²SCAN+rVV10", "starting_structure": "a measured one from the Crystallography Open Database"}, "values": {"r²SCAN_gap_without_the_coupling_eV": 2.46, "r²SCAN_gap_with_the_coupling_eV": 2.27, "valence_top_at": "zone-boundary point k = (0.5, 0.5, 0.5)", "conduction_bottom_at": "zone-boundary point k = (0.5, 0.5, 0)", "valence_spin_splitting_meV": 0, "valence_spin_splitting_coefficient_α_eV_Å": 0, "conduction_spin_splitting_meV": 0, "conduction_spin_splitting_coefficient_α_eV_Å": 0}, "ground_state": {"method": "r²SCAN+rVV10", "program": "dft", "energy_above_hull_meV_per_atom": 43, "magnetic_order": "none"}, "notes_on_the_results": {"notes": ["Without the coupling, neither edge is a threefold level that lies clear of the other bands, so no split-off energy is given."]}, "run_times": {"this_property": ["r²SCAN single point (22 atoms, 36 k-points): 12 s on 4 vCPUs (AMD EPYC).", "r²SCAN single point (22 atoms, 168 k-points): 15 s on 16 vCPUs (AMD EPYC).", "r²SCAN single point with band energies, 3 runs (22 atoms, 36 k-points): from 8 s (bands at 30 k-points) to 13 s (bands at 145 k-points) on 16 vCPUs (AMD EPYC), summing to 31 s.", "r²SCAN+SOC single point with band energies (22 atoms, 36 k-points, with a search for the band edges over many further k-points): 7.1 min on 16 vCPUs (AMD EPYC).", "Together these used 2.1 vCPU-hours."]}}